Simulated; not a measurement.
{"formula": "MgMn(CO3)2", "space_group": "R-3", "property": "lattice thermal conductivity", "of": {"temperature_K": 300}, "method": {"name": "the phonons' Boltzmann equation with three-phonon, four-phonon and isotope scattering but none by spins, and wave-like tunnelling between branches, on forces from r²SCAN+U", "program": "The DFT code, phono3py 4.13 and FourPhonon 1.3, with our own scripts for the force constants", "known_error": "In our test of r²SCAN near 300 K on 44 crystals that are bonded in three dimensions, it lay typically 13% above single crystals' measured values and 50% above polycrystals', and one in ten was off by a factor of 2. None of those was a metal or a magnet, or held hydrogen."}, "notes": ["The crystal is taken as perfectly ordered, and any mixing of its elements on one kind of site, as in a solid solution, would usually lower the conductivity, and greatly if their masses differ widely.", "The conductivity is a mean over directions, for the perfect lattice as it is at 0 K, whether or not that survives to this temperature.", "The force constants were fitted to the forces in 70 randomly displaced supercells, with Born charges found by perturbation theory with PBEsol+U, on the crystal as relaxed in that, with a U of 3.9 eV on Mn.", "The strongest bonds set the cubic forces' share, which says little of a loosely held atom.", "The carriers' medians are weighted by the heat that each mode carries, and that of the free path needn't be the product of the other two. These medians follow whichever modes still carry the heat, so more scattering can raise them.", "Branches are counted from the lowest at each wavevector.", "The phonons' mesh has 1,089 wavevectors, and a listed mode's share of the heat is that of all its equivalent wavevectors together. The modes nearest Γ also stand for the longer waves that the mesh misses, so their shares, and those of the lowest frequencies, depend on the mesh.", "Tunnelling between branches is in the conductivity, and is left out of the shares of the heat and of the medians.", "The heat capacity and the diffusivity too are the vibrations' alone.", "Wavevectors q are in the reciprocal axes of the conventional cell.", "The remaining notes are on the crystal's structure and ground state.", "In our tests on oxides of divalent Mn or Ni, the gap in r²SCAN with a U was mostly too narrow, by up to 1.8 eV.", "r²SCAN+U can choose the wrong magnetic order, or give one to a crystal that really has none."], "values": {"conductivity_W_per_m_K": 8.5, "conductivity_by_axis_W_per_m_K": {"a": 9.0, "b": 9.0, "c": 7.5}, "isotopically_pure_conductivity_W_per_m_K": 8.6, "conductivity_in_100_nm_grains_W_per_m_K": 6.5, "conductivity_by_axis_within_one_100_nm_grain_W_per_m_K": {"a": 7.0, "b": 7.0, "c": 5.4}, "frequency_below_which_heat_is_carried_in_100_nm_grains_cm-1": {"50%": 121, "90%": 256}, "percent_of_heat_by_the_lowest_three_branches_in_100_nm_grains": 64, "lattice_thermal_diffusivity_mm2_per_s": 3.3, "isochoric_heat_capacity_MJ_per_m3_K": 2.6, "heat_carriers": {"median_free_path_nm": 18, "median_speed_km_per_s": 3.5, "median_lifetime_ps": 4.8, "percent_of_heat_capacity_that_carries_half_the_heat": 2.2}, "frequency_below_which_heat_is_carried_cm-1": {"50%": 106, "90%": 244}, "percent_of_heat_by_frequency_cm-1": {"0 to 50": 15, "50 to 100": 30, "100 to 150": 26, "150 to 200": 9, "200 to 250": 11, "250 to 300": 5, "over 300": 3}, "percent_of_heat_by_branch": {"1": 26, "2": 23, "3": 23, "4": 3, "5": 3, "6": 5, "7 to 30": 17}, "modes_that_carry_the_most_heat": [{"branch": 3, "at": "q = (1/11, 0, 0)", "equivalent_wavevectors": 6, "frequency_cm-1": 62, "speed_km_per_s": 8.2, "lifetime_ps": 13, "percent_of_heat": 4.5}, {"branch": 3, "at": "q = (0, 0, 1/3)", "equivalent_wavevectors": 2, "frequency_cm-1": 47, "speed_km_per_s": 6.3, "lifetime_ps": 47, "percent_of_heat": 3.4}, {"branch": 2, "at": "q = (1/11, 0, 0)", "equivalent_wavevectors": 6, "frequency_cm-1": 36, "speed_km_per_s": 4.8, "lifetime_ps": 26, "percent_of_heat": 3.1}, {"branch": 2, "at": "q = (1/11, 0, 1/3)", "equivalent_wavevectors": 6, "frequency_cm-1": 40, "speed_km_per_s": 3.9, "lifetime_ps": 37, "percent_of_heat": 2.4}, {"branch": 3, "at": "q = (0, 1/11, 1/3)", "equivalent_wavevectors": 6, "frequency_cm-1": 71, "speed_km_per_s": 6.8, "lifetime_ps": 11, "percent_of_heat": 2.3}, {"branch": 1, "at": "q = (1/11, 0, 1/3)", "equivalent_wavevectors": 6, "frequency_cm-1": 38, "speed_km_per_s": 3.8, "lifetime_ps": 32, "percent_of_heat": 1.9}, {"branch": 1, "at": "q = (0, 1/11, 1/3)", "equivalent_wavevectors": 6, "frequency_cm-1": 43, "speed_km_per_s": 4.1, "lifetime_ps": 23, "percent_of_heat": 1.7}, {"branch": 3, "at": "q = (1/11, 0, 1/3)", "equivalent_wavevectors": 6, "frequency_cm-1": 80, "speed_km_per_s": 7.7, "lifetime_ps": 5.4, "percent_of_heat": 1.4}], "heat_capacity_weighted_anharmonic_linewidth_percent_of_frequency": 1.4, "cubic_forces_at_classical_thermal_displacements_percent_of_harmonic": 12, "four_phonon_percent_of_heat_carrying_phonons_scattering": 9, "tunnelling_percent_of_conductivity": 4}, "structure": {"cell": {"a": 4.71, "c": 15.28}, "sites": [["Mg", "3a", 0, 0, 0], ["Mn", "3b", 0, 0, 0.5], ["C", "6c", 0, 0, 0.2529], ["O", "18f", 0.0135, 0.2793, 0.7474]], "relaxed_in": "r²SCAN+U (U = 1.7 eV on Mn)", "starting_structure": "a calculated one from the Materials Project"}, "ground_state": {"method": "r²SCAN+U", "program": "dft", "energy_above_hull_meV_per_atom": 0, "magnetic_order": "antiferromagnetic"}, "notes_on_the_results": {"notes": ["The forces are those of the antiferromagnetic state that was calculated, at 0 K. Its spins then have less symmetry than the crystal, so the fit averages the force constants over their domains, and misses the harmonic forces by 0.6%. Heat that the spins carry is left out, and so is their scattering of phonons. That scattering would lower the lattice's part, above all where the spins are disordered. In our test at 300 K, MnF₂, MnO and MnTe, and NiO and Fe₂O₃ with a U, came out at 0.7 to 1.4 times their measured conductivities, but Cr₂O₃ at 3.4 times.", "The conductivity would be 11% higher without four-phonon scattering, and 1% higher in the relaxation-time approximation.", "Our own correction for the longest sound waves, which phono3py's mesh samples poorly, gives 10% of the conductivity.", "The grains' walls are taken to scatter every phonon. The conductivity in grains includes 0.32 W/(m K) of tunnelling, which was calculated again with the walls' scattering added to the modes' widths. The values by axis within one grain include tunnelling.", "Tunnelling isn't calculated again for the mean values without four-phonon scattering and with one isotope of each element, but is held at 0.32 W/(m K).", "By the fitted force constants, the lowest optical mode at Γ is 178 cm⁻¹, with 54% of its kinetic energy on O and 40% on Mn; and the lowest mode of the waves that double the cell, at q = (0, 0, 3/2), is 118 cm⁻¹, moving the atoms mostly perpendicular to c, with 62% of its kinetic energy on Mn and 31% on O. A mode can be low because its atoms are heavy, so these shares needn't show which atom is held most loosely.", "A separate calculation of its harmonic spectrum, by frozen waves, found no imaginary mode at its own wavevectors."]}, "run_times": {"this_property": ["Drawing of randomly displaced supercells: 4 s on 4 vCPUs (AMD EPYC).", "r²SCAN+U single point, 74 runs (spin-polarised): from 11 s (60 atoms, 6 k-points) to 46 s (100 atoms, 2×2×2 k-mesh) on 16 vCPUs, summing to 29 min.", "PBEsol+U single point (20 atoms, 48 k-points, spin-polarised): 17 s on 4 vCPUs (AMD EPYC).", "PBEsol+U single point (20 atoms, 216 k-points, spin-polarised): 18 s on 16 vCPUs (AMD EPYC).", "PBEsol+U relaxation (20 atoms, 48 k-points, spin-polarised, 6 steps): 17 s on 16 vCPUs (AMD EPYC).", "PBEsol+U single point with band energies, 3 runs (20 atoms, 216 k-points, spin-polarised): from 18 s (bands at 15 k-points) to 33 s (bands at 188 k-points) on 16 vCPUs (AMD EPYC), summing to 72 s.", "PBEsol+U DFPT permittivity and Born charges with their ground state (20 atoms, 48 k-points, spin-polarised): 2.1 min on 16 vCPUs (AMD EPYC).", "phono3py and FourPhonon, phonon Boltzmann transport with three-phonon scattering and randomly sampled four-phonon processes, after a fit of force constants to given forces (10 atoms, 1,089 three-phonon q-points): 5.4 min on 16 vCPUs (AMD EPYC).", "Together these used 10 vCPU-hours."]}}